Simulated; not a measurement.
{"formula": "Rb2TeS", "space_group": "Pnma", "property": "spin–orbit splittings at the band edges", "method": {"name": "r²SCAN with spin–orbit coupling", "program": "dft", "known_error": "In our tests on 11 semiconductors with no atom heavier than tellurium, r²SCAN's split-off energies were typically 5% under the measured ones (in Carrier and Wei, arXiv:cond-mat/0403409), while its gaps are usually too narrow, and its spin splittings have had only one test against measurement (Sakano et al., arXiv:1205.3005)."}, "notes": ["The bands, and so the gap, were made self-consistent with spin–orbit coupling, with no atom moved.", "The crystal has an inversion, which with time reversal keeps every level twofold, so no band's spins are split.", "Coordinates of k are in the reciprocal axes of the conventional cell.", "The remaining notes are on the crystal's structure and ground state.", "The gap in r²SCAN+rVV10 is typically 20 to 30% too narrow, by our tests."], "structure": {"cell": {"a": 9.154, "b": 9.547, "c": 6.529}, "sites": [["Rb", "8d", 0.1201, 0.0524, 0.2314], ["Te", "4c", 0.1336, 0.25, 0.7222], ["S", "4c", 0.3595, 0.25, 0.49]], "relaxed_in": "r²SCAN+rVV10", "starting_structure": "a calculated one from the Alexandria database"}, "values": {"r²SCAN_gap_without_the_coupling_eV": 2.16, "r²SCAN_gap_with_the_coupling_eV": 2.11, "valence_top_at": "Γ", "conduction_bottom_at": "near k = (0, 0, 0.25)", "valence_spin_splitting_meV": 0, "valence_spin_splitting_coefficient_α_eV_Å": 0, "conduction_spin_splitting_meV": 0, "conduction_spin_splitting_coefficient_α_eV_Å": 0}, "ground_state": {"method": "r²SCAN+rVV10", "program": "dft", "energy_above_hull_meV_per_atom": 2, "magnetic_order": "none"}, "notes_on_the_results": {"notes": ["Without the coupling, neither edge is a threefold level that lies clear of the other bands, so no split-off energy is given."]}, "run_times": {"this_property": ["r²SCAN single point, 2 runs (16 atoms): 20 s (16 k-points) and 36 s (72 k-points) on 4 vCPUs (Intel Xeon).", "r²SCAN single point with band energies, 2 runs (16 atoms, 16 k-points): 6 s (bands at 25 k-points) and 12 s (bands at 58 k-points) on 16 vCPUs (AMD EPYC).", "r²SCAN+SOC single point with band energies (16 atoms, 16 k-points, with a search for the band edges over many further k-points): 18 s on 16 vCPUs (Intel Xeon).", "Together these used 13 vCPU-minutes."]}}